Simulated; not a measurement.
{"formula": "LiHfPtIn", "space_group": "F-43m", "property": "refractive index and optical absorption", "method": {"name": "r²SCAN by independent particles, moved to HSE06's gap, without excitons, local fields, phonons or spin–orbit coupling", "program": "dft", "known_error": "In our tests on 54 crystals with direct gaps over 1.2 eV, it missed the refractive index measured below the gap by 3% on average, while Abbe numbers were about a quarter too high, and absorption near the edge was often only half the measured."}, "notes": ["The onsets share the error of HSE06's gap. In our tests on nine compounds of Pd, Pt or Ir without moments, none an oxide, fluoride or chloride, HSE06 missed the measured gap by 0.3 eV on average, either way.", "Coordinates of k are in the reciprocal axes of the conventional cell.", "The remaining notes are on the crystal's structure and ground state.", "In an intermetallic compound, boride, carbide or silicide of a transition metal, the gap in r²SCAN can be too wide as well as too narrow."], "caution": "Some of these results are doubtful; see the notes after them.", "structure": {"cell": {"a": 6.471}, "sites": [["Li", "4a", 0, 0, 0], ["Hf", "4c", 0.25, 0.25, 0.25], ["Pt", "4b", 0.5, 0.5, 0.5], ["In", "4d", 0.75, 0.75, 0.75]], "relaxed_in": "r²SCAN", "starting_structure": "a calculated one from the Open Quantum Materials Database"}, "values": {"refractive_index_at_long_wavelengths": 3.9, "electronic_permittivity": 15.2, "refractive_index_at_589_nm": 5.21, "abbe_number": null, "onset_of_direct_absorption_at_1_per_μm_eV": 2.28, "onset_above_band_gap_eV": 0.88, "onset_of_direct_absorption_at_10_per_μm_eV": 2.3, "direct_absorption_at_589_nm_per_μm": 0, "efficiency_of_an_ideal_solar_cell_0.5_μm_thick_by_direct_absorption_percent": 9.1}, "ground_state": {"method": "r²SCAN", "program": "dft", "energy_above_hull_meV_per_atom": 0, "magnetic_order": "none"}, "notes_on_the_results": {"notes": ["Every transition is moved up by 0.26 eV, which makes the least direct gap 2.28 eV, as in HSE06. The band gap in HSE06 is 1.40 eV, and without phonons nothing is absorbed between the two.", "The transition across r²SCAN's least direct gap, at a point near k = (0.34, 0.33, 0), is allowed: its Kane energy 2|p|²/m is 2.26 eV, as a mean over polarisations.", "Up to 9 eV, the mean ε₂, smoothed by 0.1 eV, has peaks of 35 at 2.6 eV, 30 at 3.4 eV, 19 at 4.5 eV and 15 at 5.9 eV.", "The index rises by 1.7544 from 656 to 486 nm, for an Abbe number of 2.4, which doesn't count, since the crystal absorbs at or near those wavelengths.", "Sunlight (AM1.5G) offers 32.7 mA/cm² above the band gap of 1.40 eV, of which a film 500 nm thick on a mirror, with no reflection at its front, absorbs 9.2 by direct transitions. With only the radiative loss of a perfect absorber with that gap, a film's efficiency would be 9.1%. With so indirect a gap a real film also absorbs with a phonon's help, as silicon does, and could be far more efficient.", "Spin–orbit coupling, which is left out, narrows the least direct gap by 0.08 eV, and may move the onsets by as much."]}, "run_times": {"this_property": ["HSE06 single point with band energies (4 atoms, 6×6×6 k-mesh, bands at 1 k-point): 10 s on 16 vCPUs (Intel Xeon).", "r²SCAN single point with independent-particle optics (4 atoms, 6×6×6 k-mesh, 55 bands, k·p interpolation between the k-points): 13 s on 4 vCPUs (Intel Xeon).", "r²SCAN single point with independent-particle optics (4 atoms, 6×6×6 k-mesh, 1 k-point for the optics, 17 empty bands): 6 s on 4 vCPUs (Intel Xeon).", "Together these used 3.9 vCPU-minutes."]}}